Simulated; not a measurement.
{"series": "Core levels after adsorption of the compounds MBr4 on Si(100)-(2×1), with one OH and one H on each dimer, and every OH on the same side of the row", "what_changes": "the central atom M", "about": "These values are gathered from the members' own records, and the series may have further members that aren't given here. A pair of members is compared in the methods that have both. The methods disagree on it if two put it in opposite orders, each by more than any stated margin, and it's otherwise too close to tell if one is within that margin. Signs are counted likewise. A percentage is null where the mean size is within the margin. Agreement between methods doesn't show that they're right.", "quantities": [{"quantity": "shift of the named atom's line from the free molecule's, in eV", "methods_and_checks": ["Plane-wave PAW DFT in VASP 6.6.1, as the difference of total energies with and without a core hole, corrected on a surface for the hole's periodic images. Each functional takes the same structure, which r²SCAN+rVV10 in our DFT code relaxed, mostly from a learned potential's proposal. Each element's binding energies are tied to one measured line, so the functionals' agreement on their size shows little, and it's their changes between members that test them. The runs have a frozen core, and on our test molecules r²SCAN's 2p shifts of Al, Si, P and S were on average 6 to 7% larger than all-electron PySCF's, by up to 0.6 eV, and some metals' were off by as large a share or more. A small shift whose initial- and final-state parts nearly cancel can be off by a larger one. A member with unlike atoms of an element gives the sort that its note names. Unless the quantity names an element, that atom can be of another element from one member to the next, as the one that binds comes first. Outside metals each face has its own zero, its vacuum level, so a change of binding energy between faces includes that of their potentials, and spectra wouldn't show it as it stands. Members can differ in their site and coverage, and their own records have the known errors."], "members": [{"member": "TiBr4", "note": "2p3/2 of Ti in TiBr4, bonded to 4 Br, and to O of the surface; counted from free TiBr4's Ti bonded to 4 Br; its own record has a doubt; its sort is unchecked against measurements. Its energy was slow to settle, probably as electrons drifted into a level that the hole pulls down, so every functional's value may include some or all of that transfer.", "r²SCAN": -2.8, "HSE06": -2.57, "PBEsol": -2.72}, {"member": "HfBr4", "note": "4f7/2 of Hf in HfBr4, bonded to 4 Br, and to O of the surface; counted from free HfBr4's Hf bonded to 4 Br; its own record has a doubt; its sort is unchecked against measurements. Its energy was slow to settle, probably as electrons drifted into a level that the hole pulls down, so every functional's value may include some or all of that transfer.", "r²SCAN": -2.05, "HSE06": -2.0, "PBEsol": -2.07}], "agreement": {"margin": 0.1, "all methods": {"on_each_member's_sign": {"agree": 2, "disagree": 0}, "on_each_pair's_order": {"agree": 1, "disagree": 0}}, "HSE06 against r²SCAN": {"on_each_member's_sign": {"agree": 2, "disagree": 0}, "on_each_pair's_order": {"agree": 1, "disagree": 0}, "mean_difference": 0.14, "mean_absolute_difference_as_percent_of_the_mean_size": 5.8, "mean_absolute_difference_in_changes_between_members_as_percent_of_their_mean_size": 24.0}, "PBEsol against r²SCAN": {"on_each_member's_sign": {"agree": 2, "disagree": 0}, "on_each_pair's_order": {"agree": 1, "disagree": 0}, "mean_difference": 0.03, "mean_absolute_difference_as_percent_of_the_mean_size": 2.1, "mean_absolute_difference_in_changes_between_members_as_percent_of_their_mean_size": 13.3}}}, {"quantity": "Br 3d5/2 binding energy from the clean face's vacuum level, in eV", "methods_and_checks": ["Plane-wave PAW DFT in VASP 6.6.1, as the difference of total energies with and without a core hole, corrected on a surface for the hole's periodic images. Each functional takes the same structure, which r²SCAN+rVV10 in our DFT code relaxed, mostly from a learned potential's proposal. Each element's binding energies are tied to one measured line, so the functionals' agreement on their size shows little, and it's their changes between members that test them. The runs have a frozen core, and on our test molecules r²SCAN's 2p shifts of Al, Si, P and S were on average 6 to 7% larger than all-electron PySCF's, by up to 0.6 eV, and some metals' were off by as large a share or more. A small shift whose initial- and final-state parts nearly cancel can be off by a larger one. A member with unlike atoms of an element gives the sort that its note names. Unless the quantity names an element, that atom can be of another element from one member to the next, as the one that binds comes first. Outside metals each face has its own zero, its vacuum level, so a change of binding energy between faces includes that of their potentials, and spectra wouldn't show it as it stands. Members can differ in their site and coverage, and their own records have the known errors."], "members": [{"member": "TiBr4", "note": "3d5/2 of Br in TiBr4, bonded to Ti; its own record has a doubt; its sort is unchecked against measurements. Its energy was slow to settle, probably as electrons drifted into a level that the hole pulls down, so every functional's value may include some or all of that transfer.", "r²SCAN": 73.77, "HSE06": 73.88, "PBEsol": 73.74}, {"member": "HfBr4", "note": "3d5/2 of Br in HfBr4, bonded to Hf; its sort is unchecked against measurements", "r²SCAN": 74.05, "HSE06": 74.08, "PBEsol": 74.04}], "agreement": {"margin": 0.1, "all methods": {"on_each_member's_sign": {"agree": 2, "disagree": 0}, "on_each_pair's_order": {"agree": 1, "disagree": 0}}, "HSE06 against r²SCAN": {"on_each_member's_sign": {"agree": 2, "disagree": 0}, "on_each_pair's_order": {"agree": 1, "disagree": 0}, "mean_difference": 0.07, "mean_absolute_difference_as_percent_of_the_mean_size": 0.1, "mean_absolute_difference_in_changes_between_members_as_percent_of_their_mean_size": 28.6}, "PBEsol against r²SCAN": {"on_each_member's_sign": {"agree": 2, "disagree": 0}, "on_each_pair's_order": {"agree": 1, "disagree": 0}, "mean_difference": -0.02, "mean_absolute_difference_as_percent_of_the_mean_size": 0.0, "mean_absolute_difference_in_changes_between_members_as_percent_of_their_mean_size": 7.1}}}]}